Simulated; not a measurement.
{"formula": "CsCdIBr2", "space_group": "P2_1/m", "property": "orbital make-up of the electronic states", "method": {"name": "r²SCAN+rVV10, with Löwdin's projections of the states", "program": "our DFT code", "known_error": "In our tests on 61 crystals, our DFT code and VASP agreed within 0.05 eV on a centre and 1 point on a share nine times in ten, but another choice of orbitals often changes a share by 10 to 60% of itself, and typically moves a centre by 0.1 eV, or by 0.3 for an early metal's d and 0.7 for a metal's p."}, "notes": ["Our DFT code projects the states on free atoms' orbitals, made orthogonal by Löwdin's method, and our own script averages over energy, so counts and shares are approximate.", "A shell's centre is the mean energy of the middle 80% of its filled states, over all its element's atoms, and its marks are the means around their 10% and 90% points. Its count includes its share of the bonds, so a formally empty shell has one too.", "In our tests against measurement (in arXiv:1505.05245 and arXiv:2007.11150), r²SCAN put the d states of Zn and Cd 1.6 to 3.2 eV too high.", "Energies are from the valence-band top, and states are counted down to −17 eV. A shell may have gaps between its marks, so its centre is a mean and needn't be a level. Weight in a distant band can pull a mark far out, and the centre too.", "The shares of the highest filled and the lowest empty state are means over any states that are degenerate with them. Those within 0.3 eV can differ, since a flatter band nearby can outweigh that state.", "The empty d shell of Cs isn't projected on, so the other atoms' shares take in part of that weight.", "These states are calculated without spin–orbit coupling, which would split Br 4p, Cs 5p and I 5p.", "The remaining notes are on the crystal's structure and ground state.", "The gap of a halide in r²SCAN+rVV10 is typically 25 to 35% too narrow, by our tests.", "With spin–orbit coupling a gap in r²SCAN+rVV10 is usually too narrow, so it needn't be nearer the real one than the gap without."], "caution": "Some of these results are doubtful; see the notes after them.", "values": {"filled_shells": {"Cs 5p": {"electrons_per_atom": 6.0, "centre_eV": -6.79, "lower_mark_eV": -7.0, "upper_mark_eV": -6.7}, "Cd 4d": {"electrons_per_atom": 10.0, "centre_eV": -7.28, "lower_mark_eV": -7.4, "upper_mark_eV": -7.1}, "I 5p": {"electrons_per_atom": 5.6, "centre_eV": -0.7, "lower_mark_eV": -2.1, "upper_mark_eV": -0.1}, "Br 4p": {"electrons_per_atom": 5.7, "centre_eV": -1.3, "lower_mark_eV": -3.0, "upper_mark_eV": -0.4}}, "shares_within_0.3_eV_of_the_valence_band_top_percent": {"I 5p": 76, "Br 4p": 21, "Cd 4d": 1, "the rest": 2}, "shares_within_0.3_eV_of_the_conduction_band_bottom_percent": {"Br 4p": 14, "I 5p": 10, "the rest": 76}, "shares_of_the_highest_filled_state_percent": {"Br 4p": 49, "I 5p": 48, "Cd 4d": 2, "the rest": 1}, "shares_of_the_lowest_empty_state_percent": {"Br 4p": 11, "I 5p": 9, "the rest": 80}}, "structure": {"cell": {"a": 8.057, "b": 6.109, "c": 7.911, "beta": 82.5}, "sites": [["Cs", "2e", 0.1221, 0.25, 0.3078], ["Cd", "2e", 0.4536, 0.25, 0.8201], ["I", "2e", 0.1155, 0.25, 0.8112], ["Br", "2e", 0.5566, 0.25, 0.1227], ["Br", "2e", 0.6844, 0.25, 0.5652]], "relaxed_in": "r²SCAN+rVV10", "starting_structure": "a calculated one from the Alexandria database"}, "ground_state": {"method": "r²SCAN+rVV10", "program": "our DFT code", "energy_above_hull_meV_per_atom": 53, "magnetic_order": "none"}, "notes_on_the_results": {"notes": ["The highest energy at which Cs 5p holds most of the states is −6.63 eV, and the next band begins 2.95 eV above that.", "The rest of the states lies in shells that aren't named, such as most elements' outer s, or in no orbital, as between the atoms. At the conduction-band bottom it is so large that the named shells are a poor description. Most metals' empty p shells aren't projected on, so their neighbours' counts and shares take in part of that weight.", "The remaining notes are on the crystal's structure and ground state.", "The crystal's relaxation moved far from the starting structure."]}, "run_times": {"this_property": ["Our DFT code, r²SCAN+rVV10 single point with density of states (10 atoms, 4×4×4 k-mesh, 441-point k-mesh for the density of states): 39 s on 16 vCPUs (Intel Xeon)."]}}